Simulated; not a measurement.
{"material": "amorphous Ta₀.₇La₀.₃O₁.₆N₀.₄ on GaN", "family": "amorphous insulators on GaN and silicon carbide", "design": {"channel": "GaN", "host": "Ta", "guest": "La", "share": 0.3, "nitrogen": 0.2}, "what": "one periodic stack of amorphous Ta₀.₇La₀.₃O₁.₆N₀.₄ and GaN(0001), with two interfaces", "formula": "Ga120La10Ta23H18N135O59", "method": "Quenched from the melt with the learned potential PET-MAD, and partly relaxed in r²SCAN with the channel's inner planes held. The barriers use this stack's line-up, HSE06 edges for the channel, and dielectric-dependent PBE0 edges for the vibrating glass. The channel is two mirrored halves, whose backs are capped with hydrogen and face each other across a gap.", "check_against_measurements": {"summary": "Barriers for holes were compared with 18 photoemission values from three groups, mostly of simple oxides on GaN. A change of insulator within one group's values was 0.63 eV off, against 1.03 eV for predicting no change, but among the metal oxides alone it was hardly better than predicting no change. Barriers for electrons failed the same check (1.6 eV off, no better than no change), and oxynitrides, the interface's own dipole and the other properties are unchecked.", "properties": {"barrier for holes": {"bar": "missed, with an error in a change of 0.63 eV, where 0.5 was allowed and predicting no change gives 1.03", "least_change_taken_as_resolved": "0.65 eV"}}, "failed": {"barrier for electrons": "an error in a change of 1.63 eV, against a bar of 0.50 and 1.60 for predicting no change"}}, "known_limit": "Against 12 measured cases on GaN and SiC, ten of this method's conduction edges were within about 0.8 eV, as often high as low. MgO's was about 3 eV too low, and that of an oxide of Al and Ti 1.5 eV too high. So a change in the barrier for electrons between insulators was no better than predicting none.", "caveats": ["By our own rule, a cell is partly crystallised if its cations' strongest Bragg peak is over half a perfect crystal's. Glassy ones have 0.15 to 0.4 of it, and some lie between.", "The hybrid's gaps of these glasses can miss those of real films by about 2 eV either way. Silica's is 9.9 eV against a measured 8.9 (Afanas'ev and Stesmans, 2000), and MgO's barriers on GaN are 2.3 eV for holes and 0.1 for electrons, against a measured 1.2 and 2.8 (Supardan and colleagues, 2019)."], "against_photoemission": "This very pair wasn't compared. In the check's Ta₂O₅ on GaN, the insulator's conduction edge over the channel's valence edge is 0.78 eV above one group's measured value, and the barrier for holes is 0.44 eV above one group's measured value. Nitrogen moves the valence edge, and this design may miss by another amount.", "quench_ps": 13.8, "partly_crystallised": false, "strongest_bragg_peak_of_the_cations": 0.258, "barriers_ev": {"electrons": 0.947, "holes": 0.144}, "r2scan_gap_at_one_k_point_ev": 1.864, "largest_force_left_ev_angstrom": 0.362, "structure_from_learned_potential": {"lattice_angstrom": [[9.567, 5.524, 0.0], [-9.567, 5.524, 0.0], [0.0, 0.0, 45.509]], "sites_fractional": [["Ga", 0.9981, 0.4941, 0.6172], ["Ga", 0.1615, 0.8271, 0.6154], ["Ga", 0.9954, 0.9953, 0.6161], ["Ga", 0.1606, 0.3303, 0.6182], ["Ga", 0.3317, 0.6635, 0.6146], ["Ga", 0.3318, 0.1594, 0.6147], ["Ga", 0.4967, 0.4965, 0.615], ["Ga", 0.6636, 0.8314, 0.6165], ["Ga", 0.4962, 0.9942, 0.6165], ["Ga", 0.6641, 0.3278, 0.6147], ["Ga", 0.8303, 0.6622, 0.6133], ["Ga", 0.8305, 0.1604, 0.6185], ["N", 0.1629, 0.6611, 0.6023], ["N", 0.3297, 0.9924, 0.6016], ["N", 0.1644, 0.1639, 0.6037], ["N", 0.3287, 0.4939, 0.6026], ["N", 0.4991, 0.8311, 0.6017], ["N", 0.4968, 0.3288, 0.6018], ["N", 0.6634, 0.6649, 0.6023], ["N", 0.8299, 0.9962, 0.6022], ["N", 0.6642, 0.1606, 0.6034], ["N", 0.8321, 0.4943, 0.6017], ["N", 0.9972, 0.8306, 0.6017], ["N", 0.9951, 0.3279, 0.6028], ["Ga", 0.1659, 0.6657, 0.5592], ["Ga", 0.3333, 0.9988, 0.559], ["Ga", 0.1662, 0.1668, 0.5599], ["Ga", 0.3322, 0.4986, 0.5594], ["Ga", 0.5004, 0.8336, 0.5591], ["Ga", 0.4997, 0.3328, 0.5589], ["Ga", 0.6661, 0.6671, 0.5591], ["Ga", 0.8327, 0.9999, 0.5596], ["Ga", 0.6669, 0.1654, 0.5598], ["Ga", 0.8338, 0.4989, 0.5589], ["Ga", 0.0002, 0.8338, 0.5589], ["Ga", 0.9992, 0.3325, 0.5599], ["N", 0.0, 0.5, 0.5454], ["N", 0.1667, 0.8333, 0.5454], ["N", 0.0, 0.0, 0.5454], ["N", 0.1667, 0.3333, 0.5454], ["N", 0.3333, 0.6667, 0.5454], ["N", 0.3333, 0.1667, 0.5454], ["N", 0.5, 0.5, 0.5454], ["N", 0.6667, 0.8333, 0.5454], ["N", 0.5, 0.0, 0.5454], ["N", 0.6667, 0.3333, 0.5454], ["N", 0.8333, 0.6667, 0.5454], ["N", 0.8333, 0.1667, 0.5454], ["Ga", 0.0, 0.5, 0.5024], ["Ga", 0.1667, 0.8333, 0.5024], ["Ga", 0.0, 0.0, 0.5024], ["Ga", 0.1667, 0.3333, 0.5024], ["Ga", 0.3333, 0.6667, 0.5024], ["Ga", 0.3333, 0.1667, 0.5024], ["Ga", 0.5, 0.5, 0.5024], ["Ga", 0.6667, 0.8333, 0.5024], ["Ga", 0.5, 0.0, 0.5024], ["Ga", 0.6667, 0.3333, 0.5024], ["Ga", 0.8333, 0.6667, 0.5024], ["Ga", 0.8333, 0.1667, 0.5024], ["N", 0.1667, 0.6667, 0.4883], ["N", 0.3333, 1.0, 0.4883], ["N", 0.1667, 0.1667, 0.4883], ["N", 0.3333, 0.5, 0.4883], ["N", 0.5, 0.8333, 0.4883], ["N", 0.5, 0.3333, 0.4883], ["N", 0.6667, 0.6667, 0.4883], ["N", 0.8333, 1.0, 0.4883], ["N", 0.6667, 0.1667, 0.4883], ["N", 0.8333, 0.5, 0.4883], ["N", 0.0, 0.8333, 0.4883], ["N", 1.0, 0.3333, 0.4883], ["Ga", 0.1667, 0.6667, 0.4453], ["Ga", 0.3333, 1.0, 0.4453], ["Ga", 0.1667, 0.1667, 0.4453], ["Ga", 0.3333, 0.5, 0.4453], ["Ga", 0.5, 0.8333, 0.4453], ["Ga", 0.5, 0.3333, 0.4453], ["Ga", 0.6667, 0.6667, 0.4453], ["Ga", 0.8333, 1.0, 0.4453], ["Ga", 0.6667, 0.1667, 0.4453], ["Ga", 0.8333, 0.5, 0.4453], ["Ga", 0.0, 0.8333, 0.4453], ["Ga", 1.0, 0.3333, 0.4453], ["N", 0.0, 0.5, 0.4313], ["N", 0.1667, 0.8333, 0.4313], ["N", 0.0, 0.0, 0.4313], ["N", 0.1667, 0.3333, 0.4313], ["N", 0.3333, 0.6667, 0.4313], ["N", 0.3333, 0.1667, 0.4313], ["N", 0.5, 0.5, 0.4313], ["N", 0.6667, 0.8333, 0.4313], ["N", 0.5, 0.0, 0.4313], ["N", 0.6667, 0.3333, 0.4313], ["N", 0.8333, 0.6667, 0.4313], ["N", 0.8333, 0.1667, 0.4313], ["Ga", 0.0, 0.5, 0.3883], ["Ga", 0.1667, 0.8333, 0.3883], ["Ga", 0.0, 0.0, 0.3883], ["Ga", 0.1667, 0.3333, 0.3883], ["Ga", 0.3333, 0.6667, 0.3883], ["Ga", 0.3333, 0.1667, 0.3883], ["Ga", 0.5, 0.5, 0.3883], ["Ga", 0.6667, 0.8333, 0.3883], ["Ga", 0.5, 0.0, 0.3883], ["Ga", 0.6667, 0.3333, 0.3883], ["Ga", 0.8333, 0.6667, 0.3883], ["Ga", 0.8333, 0.1667, 0.3883], ["N", 0.1667, 0.6667, 0.3742], ["N", 0.3333, 1.0, 0.3742], ["N", 0.1667, 0.1667, 0.3742], ["N", 0.3333, 0.5, 0.3742], ["N", 0.5, 0.8333, 0.3742], ["N", 0.5, 0.3333, 0.3742], ["N", 0.6667, 0.6667, 0.3742], ["N", 0.8333, 1.0, 0.3742], ["N", 0.6667, 0.1667, 0.3742], ["N", 0.8333, 0.5, 0.3742], ["N", 0.0, 0.8333, 0.3742], ["N", 1.0, 0.3333, 0.3742], ["H", 0.3333, 1.0, 0.3518], ["H", 0.1667, 0.1667, 0.3518], ["H", 0.3333, 0.5, 0.3518], ["H", 0.5, 0.8333, 0.3518], ["H", 0.6667, 0.6667, 0.3518], ["H", 0.6667, 0.1667, 0.3518], ["H", 0.8333, 0.5, 0.3518], ["H", 0.0, 0.8333, 0.3518], ["H", 1.0, 0.3333, 0.3518], ["Ga", 0.0031, 0.5063, 0.9996], ["Ga", 0.171, 0.8355, 0.0002], ["Ga", 0.0007, 0.0027, 0.9988], ["Ga", 0.1683, 0.3358, 1.0], ["Ga", 0.3314, 0.6656, 0.0022], ["Ga", 0.3327, 0.1697, 0.0003], ["Ga", 0.5022, 0.5027, 0.9993], ["Ga", 0.6611, 0.8358, 0.9979], ["Ga", 0.5004, 0.0022, 0.0031], ["Ga", 0.672, 0.339, 0.0001], ["Ga", 0.8365, 0.6722, 0.0004], ["Ga", 0.8355, 0.1642, 0.9963], ["N", 0.1663, 0.6685, 0.0155], ["N", 0.3339, 0.0039, 0.0147], ["N", 0.1652, 0.1677, 0.0141], ["N", 0.3356, 0.5003, 0.0145], ["N", 0.4979, 0.8339, 0.0148], ["N", 0.5032, 0.3364, 0.0144], ["N", 0.6672, 0.672, 0.0129], ["N", 0.8315, 0.9995, 0.0125], ["N", 0.6732, 0.1704, 0.0132], ["N", 0.8361, 0.5047, 0.0141], ["N", 0.0031, 0.8377, 0.0141], ["N", 0.9985, 0.3337, 0.0119], ["Ga", 0.1663, 0.6669, 0.0576], ["Ga", 0.3327, 0.0004, 0.0574], ["Ga", 0.1663, 0.1664, 0.0569], ["Ga", 0.3338, 0.4996, 0.0572], ["Ga", 0.5002, 0.833, 0.0575], ["Ga", 0.5005, 0.3338, 0.057], ["Ga", 0.6666, 0.6676, 0.0564], ["Ga", 0.8331, 0.0, 0.0561], ["Ga", 0.669, 0.168, 0.0567], ["Ga", 0.834, 0.5008, 0.0571], ["Ga", 0.0006, 0.8342, 0.0569], ["Ga", 0.9994, 0.333, 0.0561], ["N", 0.0, 0.5, 0.0711], ["N", 0.1667, 0.8333, 0.0711], ["N", 0.0, 0.0, 0.0711], ["N", 0.1667, 0.3333, 0.0711], ["N", 0.3333, 0.6667, 0.0711], ["N", 0.3333, 0.1667, 0.0711], ["N", 0.5, 0.5, 0.0711], ["N", 0.6667, 0.8333, 0.0711], ["N", 0.5, 0.0, 0.0711], ["N", 0.6667, 0.3333, 0.0711], ["N", 0.8333, 0.6667, 0.0711], ["N", 0.8333, 0.1667, 0.0711], ["Ga", 0.0, 0.5, 0.1141], ["Ga", 0.1667, 0.8333, 0.1141], ["Ga", 0.0, 0.0, 0.1141], ["Ga", 0.1667, 0.3333, 0.1141], ["Ga", 0.3333, 0.6667, 0.1141], ["Ga", 0.3333, 0.1667, 0.1141], ["Ga", 0.5, 0.5, 0.1141], ["Ga", 0.6667, 0.8333, 0.1141], ["Ga", 0.5, 0.0, 0.1141], ["Ga", 0.6667, 0.3333, 0.1141], ["Ga", 0.8333, 0.6667, 0.1141], ["Ga", 0.8333, 0.1667, 0.1141], ["N", 0.1667, 0.6667, 0.1282], ["N", 0.3333, 1.0, 0.1282], ["N", 0.1667, 0.1667, 0.1282], ["N", 0.3333, 0.5, 0.1282], ["N", 0.5, 0.8333, 0.1282], ["N", 0.5, 0.3333, 0.1282], ["N", 0.6667, 0.6667, 0.1282], ["N", 0.8333, 1.0, 0.1282], ["N", 0.6667, 0.1667, 0.1282], ["N", 0.8333, 0.5, 0.1282], ["N", 0.0, 0.8333, 0.1282], ["N", 1.0, 0.3333, 0.1282], ["Ga", 0.1667, 0.6667, 0.1712], ["Ga", 0.3333, 1.0, 0.1712], ["Ga", 0.1667, 0.1667, 0.1712], ["Ga", 0.3333, 0.5, 0.1712], ["Ga", 0.5, 0.8333, 0.1712], ["Ga", 0.5, 0.3333, 0.1712], ["Ga", 0.6667, 0.6667, 0.1712], ["Ga", 0.8333, 1.0, 0.1712], ["Ga", 0.6667, 0.1667, 0.1712], ["Ga", 0.8333, 0.5, 0.1712], ["Ga", 0.0, 0.8333, 0.1712], ["Ga", 1.0, 0.3333, 0.1712], ["N", 0.0, 0.5, 0.1853], ["N", 0.1667, 0.8333, 0.1853], ["N", 0.0, 0.0, 0.1853], ["N", 0.1667, 0.3333, 0.1853], ["N", 0.3333, 0.6667, 0.1853], ["N", 0.3333, 0.1667, 0.1853], ["N", 0.5, 0.5, 0.1853], ["N", 0.6667, 0.8333, 0.1853], ["N", 0.5, 0.0, 0.1853], ["N", 0.6667, 0.3333, 0.1853], ["N", 0.8333, 0.6667, 0.1853], ["N", 0.8333, 0.1667, 0.1853], ["Ga", 0.0, 0.5, 0.2283], ["Ga", 0.1667, 0.8333, 0.2283], ["Ga", 0.0, 0.0, 0.2283], ["Ga", 0.1667, 0.3333, 0.2283], ["Ga", 0.3333, 0.6667, 0.2283], ["Ga", 0.3333, 0.1667, 0.2283], ["Ga", 0.5, 0.5, 0.2283], ["Ga", 0.6667, 0.8333, 0.2283], ["Ga", 0.5, 0.0, 0.2283], ["Ga", 0.6667, 0.3333, 0.2283], ["Ga", 0.8333, 0.6667, 0.2283], ["Ga", 0.8333, 0.1667, 0.2283], ["N", 0.1667, 0.6667, 0.2423], ["N", 0.3333, 1.0, 0.2423], ["N", 0.1667, 0.1667, 0.2423], ["N", 0.3333, 0.5, 0.2423], ["N", 0.5, 0.8333, 0.2423], ["N", 0.5, 0.3333, 0.2423], ["N", 0.6667, 0.6667, 0.2423], ["N", 0.8333, 1.0, 0.2423], ["N", 0.6667, 0.1667, 0.2423], ["N", 0.8333, 0.5, 0.2423], ["N", 0.0, 0.8333, 0.2423], ["N", 1.0, 0.3333, 0.2423], ["H", 0.3333, 1.0, 0.2648], ["H", 0.1667, 0.1667, 0.2648], ["H", 0.3333, 0.5, 0.2648], ["H", 0.5, 0.8333, 0.2648], ["H", 0.6667, 0.6667, 0.2648], ["H", 0.6667, 0.1667, 0.2648], ["H", 0.8333, 0.5, 0.2648], ["H", 0.0, 0.8333, 0.2648], ["H", 1.0, 0.3333, 0.2648], ["O", 0.8077, 0.5076, 0.9054], ["N", 0.1659, 0.8236, 0.9585], ["O", 0.3753, 0.7944, 0.9147], ["O", 0.3194, 0.9433, 0.8563], ["La", 0.4858, 0.4583, 0.7625], ["La", 0.5123, 0.4748, 0.8678], ["N", 0.841, 0.6791, 0.9575], ["La", 0.8377, 0.7198, 0.8063], ["Ta", 0.0129, 0.8368, 0.9404], ["O", 0.2595, 0.2914, 0.739], ["O", 0.8862, 0.3432, 0.8681], ["Ta", 0.9861, 0.6464, 0.6766], ["O", 0.3834, 0.8075, 0.8187], ["O", 0.9083, 0.9535, 0.8223], ["O", 0.4669, 0.8083, 0.7638], ["O", 0.8274, 0.6369, 0.654], ["O", 0.9813, 0.8537, 0.7617], ["O", 0.4703, 0.4145, 0.8149], ["O", 0.1263, 0.4281, 0.7187], ["O", 0.0495, 0.7054, 0.7171], ["Ta", 0.6334, 0.9545, 0.7501], ["N", 0.3464, 0.1873, 0.9584], ["O", 0.2581, 0.0439, 0.709], ["Ta", 0.4085, 0.102, 0.8795], ["O", 0.6589, 0.9407, 0.7084], ["O", 0.8089, 0.5534, 0.7027], ["O", 0.6524, 0.33, 0.6558], ["N", 0.5082, 0.4987, 0.9566], ["O", 0.5119, 0.4909, 0.6558], ["O", 0.829, 0.8259, 0.7074], ["O", 0.3564, 0.8499, 0.7041], ["La", 0.0968, 0.0494, 0.8625], ["O", 0.2499, 0.0791, 0.8121], ["O", 0.0025, 0.1646, 0.9008], ["La", 0.1478, 0.4286, 0.866], ["N", 0.1409, 0.8185, 0.6581], ["O", 0.8454, 0.3234, 0.7103], ["O", 0.3112, 0.5423, 0.7796], ["N", 0.5431, 0.0953, 0.9079], ["N", 0.8446, 0.1521, 0.6603], ["Ta", 0.8821, 0.6913, 0.8841], ["Ta", 0.8432, 0.9905, 0.683], ["Ta", 0.5101, 0.1921, 0.942], ["O", 0.3484, 0.2254, 0.8595], ["N", 0.9999, 0.4957, 0.6605], ["Ta", 0.6844, 0.5283, 0.937], ["O", 0.191, 0.3391, 0.9594], ["O", 0.0667, 0.1325, 0.7743], ["O", 0.8461, 0.1474, 0.9537], ["O", 0.7569, 0.6108, 0.8512], ["O", 0.5232, 0.3827, 0.7084], ["O", 0.601, 0.6964, 0.8005], ["Ta", 0.88, 0.7234, 0.7333], ["O", 0.0177, 0.5236, 0.9588], ["O", 0.8093, 0.4218, 0.8069], ["Ta", 0.4378, 0.2307, 0.8153], ["O", 0.1171, 0.523, 0.908], ["O", 0.4679, 0.9711, 0.6574], ["Ta", 0.4809, 0.7959, 0.6828], ["N", 0.9224, 0.873, 0.902], ["Ta", 0.3034, 0.9644, 0.6779], ["Ta", 0.7646, 0.2895, 0.8362], ["O", 0.4343, 0.6587, 0.7104], ["La", 0.8869, 0.3539, 0.923], ["Ta", 0.9672, 0.3169, 0.6841], ["La", 0.7523, 0.3451, 0.7569], ["Ta", 0.1855, 0.673, 0.9365], ["O", 0.6244, 0.8581, 0.9584], ["O", 0.3802, 0.5707, 0.845], ["Ta", 0.6447, 0.465, 0.6774], ["O", 0.1569, 0.7923, 0.791], ["N", 0.5704, 0.2188, 0.8443], ["La", 0.2834, 0.2745, 0.6882], ["O", 0.6187, 0.1089, 0.752], ["O", 0.3612, 0.6802, 0.6542], ["O", 0.3121, 0.4001, 0.9004], ["O", 0.3328, 0.1303, 0.6553], ["O", 0.5054, 0.0253, 0.9619], ["N", 0.9783, 0.1495, 0.7091], ["O", 0.1312, 0.6004, 0.8384], ["Ta", 0.9295, 0.1134, 0.804], ["O", 0.9495, 0.2821, 0.77], ["Ta", 0.069, 0.2606, 0.7434], ["Ta", 0.3393, 0.3487, 0.9385], ["O", 0.9663, 0.9802, 0.6565], ["Ta", 0.1978, 0.7835, 0.83], ["Ta", 0.8855, 0.0264, 0.9259], ["O", 0.6784, 0.6318, 0.9039], ["Ta", 0.5473, 0.9273, 0.9293], ["O", 0.303, 0.6527, 0.9625], ["O", 0.148, 0.3326, 0.6588], ["O", 0.6587, 0.8473, 0.6583], ["O", 0.2497, 0.0497, 0.9018], ["O", 0.7053, 0.9633, 0.9058], ["O", 0.7791, 0.147, 0.8172], ["La", 0.2502, 0.6579, 0.7415], ["O", 0.7827, 0.9814, 0.7722], ["O", 0.0265, 0.7891, 0.8496], ["N", 0.4786, 0.2432, 0.7743], ["N", 0.7479, 0.5876, 0.7584], ["La", 0.2213, 0.0363, 0.7632], ["N", 0.9931, 0.9917, 0.9565], ["O", 0.0504, 0.7275, 0.9084], ["Ta", 0.4252, 0.6672, 0.8093], ["N", 0.6814, 0.3475, 0.957], ["O", 0.0591, 0.2255, 0.8328], ["O", 0.5049, 0.3235, 0.9121]]}, "structure_after_r2scan": {"lattice_angstrom": [[9.567, 5.524, 0.0], [-9.567, 5.524, 0.0], [0.0, 0.0, 45.509]], "sites_fractional": [["Ga", 0.0003, 0.4951, 0.6178], ["Ga", 0.164, 0.8279, 0.616], ["Ga", 0.9968, 0.9954, 0.6168], ["Ga", 0.1628, 0.3314, 0.6188], ["Ga", 0.3346, 0.6649, 0.6161], ["Ga", 0.3337, 0.1598, 0.6148], ["Ga", 0.4989, 0.497, 0.6157], ["Ga", 0.6657, 0.8328, 0.6176], ["Ga", 0.4986, 0.995, 0.6169], ["Ga", 0.6662, 0.3284, 0.615], ["Ga", 0.833, 0.6634, 0.6141], ["Ga", 0.8336, 0.1618, 0.6194], ["N", 0.1657, 0.6619, 0.6027], ["N", 0.3318, 0.9929, 0.6017], ["N", 0.1658, 0.1644, 0.6039], ["N", 0.3314, 0.4955, 0.6031], ["N", 0.5012, 0.8317, 0.6021], ["N", 0.499, 0.3297, 0.6019], ["N", 0.6658, 0.6659, 0.6029], ["N", 0.8316, 0.997, 0.6026], ["N", 0.6666, 0.1614, 0.6035], ["N", 0.8342, 0.4956, 0.6019], ["N", 0.9995, 0.8311, 0.602], ["N", 0.9975, 0.3292, 0.6032], ["Ga", 0.1663, 0.6658, 0.5597], ["Ga", 0.3334, 0.9987, 0.5591], ["Ga", 0.1661, 0.1669, 0.5602], ["Ga", 0.3324, 0.4989, 0.5599], ["Ga", 0.5006, 0.8335, 0.5595], ["Ga", 0.5, 0.3331, 0.5591], ["Ga", 0.6664, 0.6674, 0.5595], ["Ga", 0.8328, 1.0, 0.5599], ["Ga", 0.6672, 0.1654, 0.56], ["Ga", 0.8342, 0.4992, 0.5592], ["Ga", 0.0004, 0.8339, 0.5592], ["Ga", 0.9995, 0.3327, 0.5602], ["N", 0.0, 0.5, 0.5454], ["N", 0.1667, 0.8333, 0.5454], ["N", 0.0, 0.0, 0.5454], ["N", 0.1667, 0.3333, 0.5454], ["N", 0.3333, 0.6667, 0.5454], ["N", 0.3333, 0.1667, 0.5454], ["N", 0.5, 0.5, 0.5454], ["N", 0.6667, 0.8333, 0.5454], ["N", 0.5, 0.0, 0.5454], ["N", 0.6667, 0.3333, 0.5454], ["N", 0.8333, 0.6667, 0.5454], ["N", 0.8333, 0.1667, 0.5454], ["Ga", 0.0, 0.5, 0.5024], ["Ga", 0.1667, 0.8333, 0.5024], ["Ga", 0.0, 0.0, 0.5024], ["Ga", 0.1667, 0.3333, 0.5024], ["Ga", 0.3333, 0.6667, 0.5024], ["Ga", 0.3333, 0.1667, 0.5024], ["Ga", 0.5, 0.5, 0.5024], ["Ga", 0.6667, 0.8333, 0.5024], ["Ga", 0.5, 0.0, 0.5024], ["Ga", 0.6667, 0.3333, 0.5024], ["Ga", 0.8333, 0.6667, 0.5024], ["Ga", 0.8333, 0.1667, 0.5024], ["N", 0.1667, 0.6667, 0.4883], ["N", 0.3333, 1.0, 0.4883], ["N", 0.1667, 0.1667, 0.4883], ["N", 0.3333, 0.5, 0.4883], ["N", 0.5, 0.8333, 0.4883], ["N", 0.5, 0.3333, 0.4883], ["N", 0.6667, 0.6667, 0.4883], ["N", 0.8333, 1.0, 0.4883], ["N", 0.6667, 0.1667, 0.4883], ["N", 0.8333, 0.5, 0.4883], ["N", 0.0, 0.8333, 0.4883], ["N", 1.0, 0.3333, 0.4883], ["Ga", 0.1667, 0.6667, 0.4453], ["Ga", 0.3333, 1.0, 0.4453], ["Ga", 0.1667, 0.1667, 0.4453], ["Ga", 0.3333, 0.5, 0.4453], ["Ga", 0.5, 0.8333, 0.4453], ["Ga", 0.5, 0.3333, 0.4453], ["Ga", 0.6667, 0.6667, 0.4453], ["Ga", 0.8333, 1.0, 0.4453], ["Ga", 0.6667, 0.1667, 0.4453], ["Ga", 0.8333, 0.5, 0.4453], ["Ga", 0.0, 0.8333, 0.4453], ["Ga", 1.0, 0.3333, 0.4453], ["N", 0.0, 0.5, 0.4313], ["N", 0.1667, 0.8333, 0.4313], ["N", 0.0, 0.0, 0.4313], ["N", 0.1667, 0.3333, 0.4313], ["N", 0.3333, 0.6667, 0.4313], ["N", 0.3333, 0.1667, 0.4313], ["N", 0.5, 0.5, 0.4313], ["N", 0.6667, 0.8333, 0.4313], ["N", 0.5, 0.0, 0.4313], ["N", 0.6667, 0.3333, 0.4313], ["N", 0.8333, 0.6667, 0.4313], ["N", 0.8333, 0.1667, 0.4313], ["Ga", 0.0, 0.5, 0.3883], ["Ga", 0.1667, 0.8333, 0.3883], ["Ga", 0.0, 0.0, 0.3883], ["Ga", 0.1667, 0.3333, 0.3883], ["Ga", 0.3333, 0.6667, 0.3883], ["Ga", 0.3333, 0.1667, 0.3883], ["Ga", 0.5, 0.5, 0.3883], ["Ga", 0.6667, 0.8333, 0.3883], ["Ga", 0.5, 0.0, 0.3883], ["Ga", 0.6667, 0.3333, 0.3883], ["Ga", 0.8333, 0.6667, 0.3883], ["Ga", 0.8333, 0.1667, 0.3883], ["N", 0.1667, 0.6667, 0.3742], ["N", 0.3333, 1.0, 0.3742], ["N", 0.1667, 0.1667, 0.3742], ["N", 0.3333, 0.5, 0.3742], ["N", 0.5, 0.8333, 0.3742], ["N", 0.5, 0.3333, 0.3742], ["N", 0.6667, 0.6667, 0.3742], ["N", 0.8333, 1.0, 0.3742], ["N", 0.6667, 0.1667, 0.3742], ["N", 0.8333, 0.5, 0.3742], ["N", 0.0, 0.8333, 0.3742], ["N", 1.0, 0.3333, 0.3742], ["H", 0.3333, 1.0, 0.3518], ["H", 0.1667, 0.1667, 0.3518], ["H", 0.3333, 0.5, 0.3518], ["H", 0.5, 0.8333, 0.3518], ["H", 0.6667, 0.6667, 0.3518], ["H", 0.6667, 0.1667, 0.3518], ["H", 0.8333, 0.5, 0.3518], ["H", 0.0, 0.8333, 0.3518], ["H", 1.0, 0.3333, 0.3518], ["Ga", 0.0032, 0.5071, 0.9991], ["Ga", 0.1713, 0.8365, 0.0005], ["Ga", 0.0006, 0.0031, 0.9986], ["Ga", 0.1694, 0.3378, 0.0002], ["Ga", 0.3315, 0.6668, 0.0021], ["Ga", 0.3343, 0.1739, 0.0005], ["Ga", 0.5035, 0.5054, 0.9998], ["Ga", 0.6611, 0.8381, 0.9988], ["Ga", 0.5004, 0.0048, 0.0017], ["Ga", 0.6702, 0.3386, 0.9988], ["Ga", 0.836, 0.6719, 0.0005], ["Ga", 0.8368, 0.1653, 0.9953], ["N", 0.1661, 0.6688, 0.0155], ["N", 0.3349, 0.0065, 0.0144], ["N", 0.165, 0.1689, 0.0141], ["N", 0.3364, 0.5024, 0.0148], ["N", 0.4966, 0.8365, 0.0148], ["N", 0.5048, 0.3392, 0.0146], ["N", 0.6684, 0.6746, 0.0133], ["N", 0.8324, 0.0016, 0.0126], ["N", 0.6735, 0.1711, 0.0124], ["N", 0.8355, 0.504, 0.0138], ["N", 0.003, 0.8382, 0.0142], ["N", 0.9989, 0.3348, 0.0118], ["Ga", 0.166, 0.6667, 0.0575], ["Ga", 0.3333, 0.0008, 0.0572], ["Ga", 0.1663, 0.1665, 0.0568], ["Ga", 0.334, 0.4999, 0.0573], ["Ga", 0.4997, 0.8337, 0.0574], ["Ga", 0.5011, 0.3343, 0.0569], ["Ga", 0.6668, 0.6679, 0.0566], ["Ga", 0.8334, 0.0007, 0.056], ["Ga", 0.669, 0.1681, 0.0561], ["Ga", 0.8336, 0.5003, 0.0567], ["Ga", 0.0005, 0.8342, 0.0568], ["Ga", 0.9992, 0.333, 0.0558], ["N", 0.0, 0.5, 0.0711], ["N", 0.1667, 0.8333, 0.0711], ["N", 0.0, 0.0, 0.0711], ["N", 0.1667, 0.3333, 0.0711], ["N", 0.3333, 0.6667, 0.0711], ["N", 0.3333, 0.1667, 0.0711], ["N", 0.5, 0.5, 0.0711], ["N", 0.6667, 0.8333, 0.0711], ["N", 0.5, 0.0, 0.0711], ["N", 0.6667, 0.3333, 0.0711], ["N", 0.8333, 0.6667, 0.0711], ["N", 0.8333, 0.1667, 0.0711], ["Ga", 0.0, 0.5, 0.1141], ["Ga", 0.1667, 0.8333, 0.1141], ["Ga", 0.0, 0.0, 0.1141], ["Ga", 0.1667, 0.3333, 0.1141], ["Ga", 0.3333, 0.6667, 0.1141], ["Ga", 0.3333, 0.1667, 0.1141], ["Ga", 0.5, 0.5, 0.1141], ["Ga", 0.6667, 0.8333, 0.1141], ["Ga", 0.5, 0.0, 0.1141], ["Ga", 0.6667, 0.3333, 0.1141], ["Ga", 0.8333, 0.6667, 0.1141], ["Ga", 0.8333, 0.1667, 0.1141], ["N", 0.1667, 0.6667, 0.1282], ["N", 0.3333, 1.0, 0.1282], ["N", 0.1667, 0.1667, 0.1282], ["N", 0.3333, 0.5, 0.1282], ["N", 0.5, 0.8333, 0.1282], ["N", 0.5, 0.3333, 0.1282], ["N", 0.6667, 0.6667, 0.1282], ["N", 0.8333, 1.0, 0.1282], ["N", 0.6667, 0.1667, 0.1282], ["N", 0.8333, 0.5, 0.1282], ["N", 0.0, 0.8333, 0.1282], ["N", 1.0, 0.3333, 0.1282], ["Ga", 0.1667, 0.6667, 0.1712], ["Ga", 0.3333, 1.0, 0.1712], ["Ga", 0.1667, 0.1667, 0.1712], ["Ga", 0.3333, 0.5, 0.1712], ["Ga", 0.5, 0.8333, 0.1712], ["Ga", 0.5, 0.3333, 0.1712], ["Ga", 0.6667, 0.6667, 0.1712], ["Ga", 0.8333, 1.0, 0.1712], ["Ga", 0.6667, 0.1667, 0.1712], ["Ga", 0.8333, 0.5, 0.1712], ["Ga", 0.0, 0.8333, 0.1712], ["Ga", 1.0, 0.3333, 0.1712], ["N", 0.0, 0.5, 0.1853], ["N", 0.1667, 0.8333, 0.1853], ["N", 0.0, 0.0, 0.1853], ["N", 0.1667, 0.3333, 0.1853], ["N", 0.3333, 0.6667, 0.1853], ["N", 0.3333, 0.1667, 0.1853], ["N", 0.5, 0.5, 0.1853], ["N", 0.6667, 0.8333, 0.1853], ["N", 0.5, 0.0, 0.1853], ["N", 0.6667, 0.3333, 0.1853], ["N", 0.8333, 0.6667, 0.1853], ["N", 0.8333, 0.1667, 0.1853], ["Ga", 0.0, 0.5, 0.2283], ["Ga", 0.1667, 0.8333, 0.2283], ["Ga", 0.0, 0.0, 0.2283], ["Ga", 0.1667, 0.3333, 0.2283], ["Ga", 0.3333, 0.6667, 0.2283], ["Ga", 0.3333, 0.1667, 0.2283], ["Ga", 0.5, 0.5, 0.2283], ["Ga", 0.6667, 0.8333, 0.2283], ["Ga", 0.5, 0.0, 0.2283], ["Ga", 0.6667, 0.3333, 0.2283], ["Ga", 0.8333, 0.6667, 0.2283], ["Ga", 0.8333, 0.1667, 0.2283], ["N", 0.1667, 0.6667, 0.2423], ["N", 0.3333, 1.0, 0.2423], ["N", 0.1667, 0.1667, 0.2423], ["N", 0.3333, 0.5, 0.2423], ["N", 0.5, 0.8333, 0.2423], ["N", 0.5, 0.3333, 0.2423], ["N", 0.6667, 0.6667, 0.2423], ["N", 0.8333, 1.0, 0.2423], ["N", 0.6667, 0.1667, 0.2423], ["N", 0.8333, 0.5, 0.2423], ["N", 0.0, 0.8333, 0.2423], ["N", 1.0, 0.3333, 0.2423], ["H", 0.3333, 1.0, 0.2648], ["H", 0.1667, 0.1667, 0.2648], ["H", 0.3333, 0.5, 0.2648], ["H", 0.5, 0.8333, 0.2648], ["H", 0.6667, 0.6667, 0.2648], ["H", 0.6667, 0.1667, 0.2648], ["H", 0.8333, 0.5, 0.2648], ["H", 0.0, 0.8333, 0.2648], ["H", 1.0, 0.3333, 0.2648], ["O", 0.8144, 0.5128, 0.9046], ["N", 0.1679, 0.8248, 0.9589], ["O", 0.3848, 0.8082, 0.9165], ["O", 0.3082, 0.9249, 0.861], ["La", 0.4815, 0.4669, 0.765], ["La", 0.5167, 0.4798, 0.8675], ["N", 0.843, 0.6777, 0.9579], ["La", 0.833, 0.7317, 0.8062], ["Ta", 0.0127, 0.8338, 0.9412], ["O", 0.2733, 0.3124, 0.7374], ["O", 0.8924, 0.3506, 0.8657], ["Ta", 0.9929, 0.6494, 0.6775], ["O", 0.4046, 0.8309, 0.822], ["O", 0.9357, 0.9627, 0.8237], ["O", 0.4818, 0.8093, 0.7666], ["O", 0.8329, 0.639, 0.6548], ["O", 0.9899, 0.8438, 0.7629], ["O", 0.4647, 0.4042, 0.8159], ["O", 0.1182, 0.4294, 0.7197], ["O", 0.0549, 0.7044, 0.7178], ["Ta", 0.6505, 0.952, 0.7523], ["N", 0.3527, 0.2045, 0.9594], ["O", 0.2692, 0.0507, 0.7091], ["Ta", 0.4427, 0.0937, 0.8765], ["O", 0.6656, 0.9443, 0.7096], ["O", 0.8151, 0.5553, 0.7039], ["O", 0.6608, 0.3314, 0.656], ["N", 0.5145, 0.5115, 0.9573], ["O", 0.5145, 0.4879, 0.6565], ["O", 0.8344, 0.8313, 0.7087], ["O", 0.3643, 0.8575, 0.7054], ["La", 0.1186, 0.0506, 0.8611], ["O", 0.2642, 0.0586, 0.8125], ["O", 0.0202, 0.1736, 0.8986], ["La", 0.1515, 0.4298, 0.8664], ["N", 0.1469, 0.8197, 0.6587], ["O", 0.8415, 0.3188, 0.7094], ["O", 0.3099, 0.5493, 0.7823], ["N", 0.5851, 0.1147, 0.9062], ["N", 0.8488, 0.1527, 0.661], ["Ta", 0.8847, 0.6921, 0.8836], ["Ta", 0.8481, 0.9948, 0.6834], ["Ta", 0.4974, 0.1895, 0.9382], ["O", 0.371, 0.2157, 0.8595], ["N", 0.0021, 0.4964, 0.661], ["Ta", 0.6827, 0.5278, 0.9368], ["O", 0.1975, 0.3486, 0.96], ["O", 0.0884, 0.1317, 0.7726], ["O", 0.8479, 0.1483, 0.9527], ["O", 0.7637, 0.608, 0.8504], ["O", 0.5376, 0.3803, 0.7088], ["O", 0.5982, 0.6934, 0.8042], ["Ta", 0.8794, 0.7224, 0.7336], ["O", 0.0179, 0.5243, 0.9584], ["O", 0.816, 0.4065, 0.8021], ["Ta", 0.4456, 0.2248, 0.8146], ["O", 0.119, 0.5271, 0.9075], ["O", 0.4738, 0.9741, 0.6577], ["Ta", 0.4869, 0.7997, 0.6842], ["N", 0.9388, 0.8837, 0.9016], ["Ta", 0.3106, 0.9673, 0.678], ["Ta", 0.7777, 0.2839, 0.8328], ["O", 0.4414, 0.6644, 0.7119], ["La", 0.878, 0.3516, 0.9221], ["Ta", 0.9721, 0.3209, 0.685], ["La", 0.7291, 0.3427, 0.7532], ["Ta", 0.1882, 0.6746, 0.9363], ["O", 0.618, 0.8615, 0.9603], ["O", 0.3834, 0.5783, 0.8466], ["Ta", 0.6535, 0.4671, 0.6773], ["O", 0.1918, 0.794, 0.7859], ["N", 0.5797, 0.1998, 0.8403], ["La", 0.2961, 0.2814, 0.6879], ["O", 0.6413, 0.1074, 0.7582], ["O", 0.3646, 0.6826, 0.6556], ["O", 0.3163, 0.4057, 0.8997], ["O", 0.3375, 0.1313, 0.6551], ["O", 0.5036, 0.0341, 0.9604], ["N", 0.9837, 0.1488, 0.7095], ["O", 0.1495, 0.6133, 0.8356], ["Ta", 0.9561, 0.1208, 0.8035], ["O", 0.966, 0.2736, 0.7725], ["Ta", 0.0794, 0.2625, 0.7431], ["Ta", 0.346, 0.3619, 0.9388], ["O", 0.9665, 0.9753, 0.6568], ["Ta", 0.2087, 0.7935, 0.8276], ["Ta", 0.9022, 0.0315, 0.9232], ["O", 0.6926, 0.6432, 0.9029], ["Ta", 0.5617, 0.9377, 0.9296], ["O", 0.3008, 0.6501, 0.9626], ["O", 0.1529, 0.335, 0.6593], ["O", 0.6613, 0.8478, 0.659], ["O", 0.3297, 0.0876, 0.9084], ["O", 0.7172, 0.9567, 0.9068], ["O", 0.8019, 0.1382, 0.8196], ["La", 0.2549, 0.6674, 0.7441], ["O", 0.7978, 0.968, 0.7739], ["O", 0.0356, 0.7914, 0.8473], ["N", 0.4819, 0.2441, 0.7734], ["N", 0.7396, 0.5953, 0.7587], ["La", 0.2292, 0.0235, 0.7621], ["N", 0.9956, 0.992, 0.9565], ["O", 0.0533, 0.7316, 0.9086], ["Ta", 0.4266, 0.6786, 0.8113], ["N", 0.6743, 0.3492, 0.956], ["O", 0.0891, 0.2319, 0.8318], ["O", 0.5219, 0.3544, 0.9129]]}, "definitions": "The barrier for holes is the channel's valence edge less the insulator's, and that for electrons is the insulator's conduction edge less the channel's. By our own rule, the glass's valence edge passes over one filled level for every 20 anions, which in oxides usually puts it 0.2 to 0.7 eV under the highest, and with nitrogen can put it further. Its conduction edge passes over up to as many empty levels that are spread over fewer than ten atoms.", "run_times": ["r²SCAN and HSE06 on the channel's crystal (4 atoms): 11 s on 16 vCPUs (Intel Xeon).", "melt, quench and vibrations of the glass with PET-MAD, 6 runs (99 atoms): 1,516 to 1,708 s each on 4 vCPUs (AMD EPYC).", "r²SCAN relaxation of the glass in the DFT code, 6 runs (99 atoms): 224 to 492 s each on 16 vCPUs (AMD EPYC, Intel Xeon).", "levels of the glass in the DFT code, once with HSE06 and twice with dielectric-dependent PBE0, 6 runs (99 atoms): 242 to 679 s each on 16 vCPUs (AMD EPYC, Intel Xeon).", "melt and quench of the insulator on the channel with PET-MAD, 10 runs (275 atoms): 923 to 1,655 s each on 16 vCPUs (AMD EPYC, Intel Xeon).", "r²SCAN relaxation of the stack in the DFT code, 10 runs (365 atoms): 432 to 1,088 s each on 16 vCPUs (Intel Xeon)."]}